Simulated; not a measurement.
{"title": "CH₃F breaking the Si–N back bond of (*N)₂SiF₂, on β-Si₃N₄(0001) with 6.0 NH₂ and 6.0 NH per nm² (after 1 HF)", "sort": "cleavage of a back bond", "process": "chemical etching, by neutral molecules or atoms in a vacuum, with no ions, light or solvent", "equation": "(*N)₂SiF₂ + CH₃F(g) → (*N)SiF₃ + *N(CH₃)", "notation": "A star marks an atom that is bound to the rest of the solid, a dot a dangling bond, and (g) one molecule or atom in the gas.", "surface": "β-Si₃N₄(0001) with 6.0 NH₂ and 6.0 NH per nm². On the reacting Si atom, F took the place of NH₂. The surface had already been through (*N)₂(*NH)SiF + HF(g) → (*N)₂SiF₂···*NH₂. Each earlier step gave the lowest such product that a search found, whatever its barrier. The reacting atom also has a dative bond to *NH₂, which the step's equation leaves out.", "molecules": ["CH₃F, fluoromethane"], "series": [{"series": "A molecule breaks one of a surface atom's bonds (the proton's relay: none; the surface: β-Si₃N₄(0001) with 6.0 NH₂ and 6.0 NH per nm²; the site: 1; the bond: to *N (a back bond); the atom's end groups: F₂; the atom's bonds to the solid: 2; the earlier steps: 1 × HF)", "what_changes": "the etchant", "here": "CH₃F"}, {"series": "A molecule breaks one of a surface atom's bonds (the etchant: CH₃F; the proton's relay: none; the atom's end groups: F₂; the atom's bonds to the solid: 2; the earlier steps: 1 × HF; the kind of bond: one to the solid)", "what_changes": "the surface and its site", "here": "β-Si₃N₄(0001) with 6.0 NH₂ and 6.0 NH per nm²; site 1; (*N)₂SiF₂; bond to *N (a back bond)"}, {"series": "A molecule breaks one of a surface atom's bonds (the etchant: CH₃F; the proton's relay: none; the surface: β-Si₃N₄(0001) with 6.0 NH₂ and 6.0 NH per nm²; the site: 1; the atom's end groups at first: F; the kind of bond: one to the solid; the earlier steps' gas: HF)", "what_changes": "the number of earlier steps on that atom", "here": "1, (*N)₂SiF₂, bond to *N (a back bond)"}], "method": {"slab": "The slab was cut from the bulk crystal, with five atomic planes. Its lowest layers are held at the bulk's places, and their cut bonds are capped with H. Its top was annealed with the learned potential PET-MAD-S 1.6, and r²SCAN+rVV10 then chose among several forms. For this record DFT relaxed all but the 60 held atoms of the slab's 159 (Si₄₅N₆₈H₄₄F₂), in a periodic cell of 13.16 by 13.16 Å at 120° (1.50 nm²) that is 25 Å high. The cell's sides and the held atoms' places were set beforehand, with our DFT code, another plane-wave PAW code.", "dft": "Plane-wave PAW DFT in VASP 6.6.1, with a cutoff of 500 eV, the Γ point alone, Gaussian smearing of 0.01 eV and a dipole correction. Each gas is one molecule in a box, at the same cutoff. The PAW datasets are VASP's C_GW_new, F_GW_new, H_GW, N_GW_new and Si, whose projectors are applied in real space on slabs. Structures were converged on r²SCAN+rVV10's own forces, to 0.03 eV/Å unless a doubt says otherwise, by our optimiser, in which a learned potential only chooses the next point. Each energy is then a single point from a fresh start, with its total moment held at a whole number. Where a closed shell on a slab had orbitals that polarise easily, or a narrow gap, a start with opposed moments was tried too, and a triplet if that won, if the gap was narrow or, in r²SCAN+rVV10, if one atom had filled and empty levels close together. A molecule with a small gap was tried at other total moments. Other methods began from r²SCAN+rVV10's moments, and on a slab kept an open shell's total. The lowest state is given, and that search can miss a lower one. The values in HSE06-D3(BJ), rev-vdW-DF2 and RPBE are such single points on r²SCAN+rVV10's structures, and not those methods' own minima or saddles. RPBE has no dispersion term, so can put a state that dispersion binds, as it does a large adsorbed molecule, far too high. Short launches in RPBE start each run, seed its spins, and print the charges of r²SCAN+rVV10's orbitals, which they then hold still. Their energies and forces, of which VASP can warn, aren't used. HSE06's exact exchange is on VASP's coarser grid (PRECFOCK = Fast), which by an estimate puts about 1% of such cases off by 0.02 to 0.05 eV, or over 10% of a small value.", "search": "Paths were searched with the potential PET-MAD (PET-MAD-S 1.6, learned from r²SCAN without spin), with D3(BJ) added. From 2 choices of reacting atoms it relaxed 175 poses with the bonds half made, tried to climb from 5 of them to saddles, and drove the bonds from 16 other starts, and found 5 paths, repeats included. 5 of the lowest paths were then tried in DFT. The record gives one that runs downhill from the gas if there is one, and otherwise the lowest, preferring those without side reactions. Each saddle has a negative curvature in DFT, and was followed down on both sides. A lower path, or another reaction altogether, may exist. Any barrier between the gas and the path's start wasn't searched for in DFT. Beside those counts, a second search from 22 new starts, with another learned potential, offered DFT two further paths. The path that is given came from it. The lowest product was also sought by a second search, from new starts.", "clusters": "A value “on a cluster” is the slab's in HSE06-D3(BJ), plus the named method's less HSE06-D3(BJ)'s on CH23F3N6Si6, which is cut from each structure around the reacting atoms, with H on its 17 cut bonds. A gas is its own cluster. Those runs are PySCF's, all-electron and scalar-relativistic (X2C), with density fitting and no counterpoise correction. The functionals are in x2c-TZVPPall with added diffuse functions, and the VV10 and rVV10 terms are evaluated on densities that were converged without them. Whatever the cluster leaves out, such as most of a molecule's binding by dispersion, stays the hybrid's. In six steps of deposition, ωB97M-V's values on a cluster lay a mean 0.07 eV (6%) from its values on the whole slab in our DFT code, mostly binding more, and 0.19 eV (25%) for one adsorption.", "zero_point_terms": "They are harmonic, from the vibrations of 15 atoms at and around the reacting bonds, with all the others held. DFT's are from central differences of 0.03 Å, which soften the turning of an X–H, so that a free H₂'s or HF's reads up to about 200i cm⁻¹. "}, "known_errors": ["Where 17 saddles from the same search were set against experiments, mostly for small molecules on silicon and metals, r²SCAN+rVV10's energy from the gas was off by 0.38 eV on average (70% of their mean size), and too low in 16. Against seven measured activation energies of eliminations from silanes, halodisilanes and germanes in the gas, r²SCAN+rVV10 with zero-point terms was off by 0.18 eV on average (8%), and missed our mark on the changes between like reactions (0.28 eV off, or about 100% of their mean size). On those molecules ωB97M-V (7%) and CCSD(T) (5%) met our marks. The highest step of one atom's removal didn't predict the measured activation energies of eight whole etches of Si and SiO₂, and missed our mark. Three of those, all by halogens or their atoms, had a stage for which no path to a stable product was found, and the other five were off by 0.8 eV on average (about 80%). These checks, and any counts of repeated searches, are from calculations in our DFT code, another code. The quickest 26 of 28 steps that were searched afresh in both codes had the same sort of outcome, though in one a search found only a part of the path. Their r²SCAN+rVV10 barriers and other energies differed by a mean 0.018 eV (under 2%), and by at most 0.05 eV but for two reaction energies (0.13 and 0.28 eV), whose searches probably found different products. The other 2 weren't compared.", "In a random 44 steps with a whole barrier, a harder search from another seed moved that by a mean 0.04 eV (3%), and lowered no highest saddle by over 0.05 eV, but in two it found only a barrier 0.3 or 0.5 eV (5 or 48%) higher. Of eight with a partial or stray path, it lowered one by 1.05 eV (75% of those barriers' mean). Of 11 with no barrier, it gave a saddle in one. ", "Energies are electronic ones, extrapolated to no smearing, with no zero-point, thermal or entropy terms and no spin–orbit coupling. They hold for this slab and coverage, and the slab's size wasn't varied for this case.", "A surface that earlier steps prepared may not be in its lowest form. "], "doubts": ["The crystal's own narrow channels run straight through the slab, to its held back.", "Some of these results are doubtful; see the notes after them."], "reacting_bonds": {"mechanism_searched": "The reacting Si atom gains F, and the N atom from which it parts gains CH₃.", "site_and_mechanism": "directly", "bonds_to_form": ["Si85–F164", "N94–C160"], "bonds_to_break": ["F164–C160", "Si85–N94"]}, "outcome": "Two saddles were found on the path.", "values": [{"quantity": "barrier, for a later part of the step", "definition": "The energy of saddle 1 less that of the adsorbed complex. It's the path's largest rise from a minimum to a later saddle. The path itself starts 0.16 eV above the latter, and no barrier between those two was calculated.", "eV": {"r²SCAN+rVV10": 2.35, "HSE06-D3(BJ)": 2.48, "rev-vdW-DF2": 2.34, "RPBE": 2.76, "ωB97M-V on a cluster": 2.52}, "agreement": "The slab's 3 methods with dispersion span 0.14 eV, or 6% of r²SCAN+rVV10's value.", "zero_point_term_to_add_eV": {"r²SCAN+rVV10": -0.02}}, {"quantity": "saddle's energy from the gas, for a later part of the step", "definition": "The energy of saddle 1 less that of the reactants apart. It's negative where the saddle lies below the gas's level.", "eV": {"r²SCAN+rVV10": 2.01, "HSE06-D3(BJ)": 2.2, "rev-vdW-DF2": 2.04, "RPBE": 2.8, "ωB97M-V on a cluster": 2.22}, "agreement": "The slab's 3 methods with dispersion agree on the sign, and span 0.19 eV, or 9% of r²SCAN+rVV10's value. RPBE, without dispersion, has the same sign as r²SCAN+rVV10.", "zero_point_term_to_add_eV": {"r²SCAN+rVV10": 0.01}}, {"quantity": "reverse barrier, for a part of the step", "definition": "The energy of saddle 1 less that of the path's end. It's the largest such rise on the way back from the path's end.", "eV": {"r²SCAN+rVV10": 2.27, "HSE06-D3(BJ)": 2.26, "rev-vdW-DF2": 2.11, "RPBE": 1.59, "ωB97M-V on a cluster": null}, "agreement": "The slab's 3 methods with dispersion span 0.16 eV, or 7% of r²SCAN+rVV10's value.", "zero_point_term_to_add_eV": {"r²SCAN+rVV10": -0.09}}, {"quantity": "largest rise, for a part of the step", "definition": "Each method's own largest rise from one state to a later one, between the reactants and the products, among the states that it calculated. In r²SCAN+rVV10 it's from the adsorbed complex to saddle 1.", "eV": {"r²SCAN+rVV10": 2.35, "HSE06-D3(BJ)": 2.48, "rev-vdW-DF2": 2.34, "RPBE": 2.8, "ωB97M-V on a cluster": 2.52}, "agreement": "The slab's 3 methods with dispersion span 0.14 eV, or 6% of r²SCAN+rVV10's value.", "zero_point_term_to_add_eV": {"r²SCAN+rVV10": -0.02}}, {"quantity": "adsorption energy", "definition": "The energy of the adsorbed complex less that of the reactants apart. It's negative where the gas binds, before it reacts. Only places near the reacting sites were searched.", "eV": {"r²SCAN+rVV10": -0.33, "HSE06-D3(BJ)": -0.28, "rev-vdW-DF2": -0.29, "RPBE": 0.04, "ωB97M-V on a cluster": -0.3}, "agreement": "The slab's 3 methods with dispersion agree on the sign, and span 0.05 eV, or 15% of r²SCAN+rVV10's value. RPBE, without dispersion, has the opposite sign to r²SCAN+rVV10.", "zero_point_term_to_add_eV": {"r²SCAN+rVV10": 0.03}}, {"quantity": "reaction energy", "definition": "The energy of the path's end less that of the reactants apart. It's negative where the step releases energy. The product is the minimum in which this path ends, and may not be the lowest.", "eV": {"r²SCAN+rVV10": -0.25, "HSE06-D3(BJ)": -0.06, "rev-vdW-DF2": -0.07, "RPBE": 1.21, "ωB97M-V on a cluster": null}, "agreement": "The slab's 3 methods with dispersion agree on the sign, and span 0.19 eV, or 76% of r²SCAN+rVV10's value. RPBE, without dispersion, has the opposite sign to r²SCAN+rVV10.", "zero_point_term_to_add_eV": {"r²SCAN+rVV10": 0.1}}], "notes": ["Where two minima follow each other on the path, the saddle between them wasn't located. They can differ in conformation or in bonding.", "A separate search over sites and conformers found no product of this equation alone that lies more than 0.05 eV below this path's.", "No rate is given, since the barrier or the vibrations that were calculated don't support one.", "ωB97M-V on a cluster gave no energy for the path's end. Its cluster would reach round the periodic cell."], "states": {"about": "All of these are r²SCAN+rVV10's, unless a key names another method. An atom's number is its place in the cell, and a bonded neighbour is any atom within about 1.3 times the sum of the covalent radii, which at a saddle can be a mere contact. Energies count from the surface before the step, with any arriving gas far away. An imaginary wavenumber is from DFT's curvature along a direction that the optimiser's model gave, so its size is roughly a lower limit. Stiff vibrations are the harmonic ones above 1300 cm⁻¹, of the atoms around the reacting bonds alone. A slab's gap and edges are those of the whole thin slab at its k-points, surface states and underside included, so they aren't the material's own. Where a molecule has no bound empty level, its LUMO is a state of its box. The dipole is the whole cell's, and is positive where its positive end is on top. Bader's charges are from VASP's smooth valence density, in basins that critic2 found, and in tests lay up to 0.23 e from those of our DFT code (about 6% of Si's, and 10% of H's). ", "in_order": [{"state": "the surface before the step", "is": "a minimum", "lengths_Å": {"Si85–N94": 1.73}, "stiff_vibrations_per_cm": [1308, 1619, 2895, 3109], "bonded_neighbours_Å": {"Si85": "F157 1.67, F158 1.70, N94 1.73, N79 1.83, N99 1.89", "N94": "Si91 1.73, Si85 1.73, Si88 1.73"}, "bader_charges_e": {"Si85": 3.18, "N94": -2.31}, "gap_eV": {"r²SCAN+rVV10": 3.86, "HSE06-D3(BJ)": 4.39}, "band_edges_from_the_vacuum_eV": {"r²SCAN+rVV10": {"highest_filled": -4.59, "lowest_empty": -0.72}, "HSE06-D3(BJ)": {"highest_filled": -5.19, "lowest_empty": -0.8}}, "dipole_e_Å": 0.46}, {"state": "the arriving gas", "is": "a molecule of CH₃F", "lengths_Å": {"F164–C160": 1.39}, "stiff_vibrations_per_cm": [1467, 1481, 1483, 3018, 3108, 3110], "bonded_neighbours_Å": {"C160": "H163 1.09, H161 1.09, H162 1.09, F164 1.39", "F164": "C160 1.39"}, "bader_charges_e": {"C160": 0.56, "F164": -0.67}, "homo_lumo_gap_eV": {"r²SCAN+rVV10": 8.3, "HSE06-D3(BJ)": 9.04}}, {"state": "the adsorbed complex", "is": "a minimum off the path, the lowest that was found with the gas whole, which may lie at another site", "energy_eV": -0.33, "lengths_Å": {"F164–C160": 1.4, "F164–H155": 2.32, "F164–H143": 2.45}, "bonded_neighbours_Å": {"H143": "N139 1.01", "H155": "N149 1.01", "C160": "H163 1.09, H161 1.09, H162 1.09, F164 1.40", "F164": "C160 1.40"}, "bader_charges_e": {"H143": 0.43, "H155": 0.47, "C160": 0.49, "F164": -0.68, "sum over the atoms from the gas": -0.01}, "gap_eV": {"r²SCAN+rVV10": 3.85, "HSE06-D3(BJ)": 4.37}, "dipole_e_Å": 0.54}, {"state": "the path's start", "is": "a minimum", "energy_eV": -0.18, "lengths_Å": {"Si85–F164": 5.76, "N94–C160": 3.61, "F164–C160": 1.39, "Si85–N94": 3.07}, "other_bonds_since_the_reactants": "N94–H132 formed, and N99–H132 parted"}, {"state": "saddle 1", "is": "a saddle", "energy_eV": 2.01, "lengths_Å": {"Si85–F164": 5.17, "N94–C160": 1.76, "F164–C160": 2.08, "Si85–N94": 3.2}, "angles_deg": {"C160–F164–Si85": 35, "N94–Si85–F164": 48, "F164–C160–N94": 172, "Si85–N94–C160": 91}, "imaginary_wavenumber_per_cm": 396, "stiff_vibrations_per_cm": [1429, 1441, 3148, 3301, 3334, 3479, 3510], "bonded_neighbours_Å": {"Si85": "F158 1.59, F157 1.59, N99 1.70, N79 1.70", "N94": "H132 1.01, C160 1.76, Si88 1.79, Si91 1.80", "C160": "H161 1.07, H163 1.07, H162 1.08, N94 1.76", "F164": "none"}, "bader_charges_e": {"Si85": 3.18, "N94": -1.74, "C160": 0.13, "F164": -0.81, "sum over the atoms from the gas": -0.38}, "gap_eV": {"r²SCAN+rVV10": 3.35, "HSE06-D3(BJ)": 4.02}, "dipole_e_Å": -1.04, "other_bonds_since_the_reactants": "N94–H132 formed, and N99–H132 parted"}, {"state": "intermediate 1", "is": "a minimum", "energy_eV": 0.03, "lengths_Å": {"Si85–F164": 6.36, "N94–C160": 1.52, "F164–C160": 3.02, "Si85–N94": 3.25}, "other_bonds_since_the_reactants": "N94–H132 formed, and N99–H132 parted"}, {"state": "intermediate 2", "is": "a minimum", "energy_eV": 0.51, "lengths_Å": {"Si85–F164": 4.7, "N94–C160": 1.49, "F164–C160": 6.54, "Si85–N94": 3.43}, "other_bonds_since_the_reactants": "Si85–N103 formed"}, {"state": "saddle 2", "is": "a saddle", "energy_eV": 0.77, "lengths_Å": {"Si85–F164": 2.83, "N94–C160": 1.49, "F164–C160": 4.19, "Si85–N94": 3.43}, "angles_deg": {"C160–F164–Si85": 59, "N94–Si85–F164": 102, "F164–C160–N94": 109, "Si85–N94–C160": 87}, "bonded_neighbours_Å": {"Si85": "F157 1.59, F158 1.59, N79 1.72, N99 1.86, N103 2.05", "N94": "C160 1.49, Si91 1.75, Si88 1.77", "C160": "H162 1.09, H161 1.09, H163 1.10, N94 1.49", "F164": "none"}, "bader_charges_e": {"Si85": 3.2, "N94": -1.87, "C160": 0.37, "F164": -0.82, "sum over the atoms from the gas": -0.46}, "gap_eV": {"r²SCAN+rVV10": 4.43, "HSE06-D3(BJ)": 4.96}, "dipole_e_Å": -0.15, "other_bonds_since_the_reactants": "Si85–N103 formed"}, {"state": "the path's end", "is": "a minimum", "energy_eV": -0.25, "lengths_Å": {"Si85–F164": 1.69, "N94–C160": 1.48, "F164–C160": 3.89, "Si85–N94": 3.53}, "bonded_neighbours_Å": {"Si85": "F158 1.65, F157 1.66, F164 1.69, N79 1.85, N99 1.90, N103 2.00", "N94": "C160 1.48, Si91 1.74, Si88 1.77", "C160": "H162 1.09, H161 1.09, H163 1.10, N94 1.48", "F164": "Si85 1.69"}, "bader_charges_e": {"Si85": 3.24, "N94": -1.86, "C160": 0.35, "F164": -0.86, "sum over the atoms from the gas": -0.52}, "gap_eV": {"r²SCAN+rVV10": 3.96, "HSE06-D3(BJ)": 4.4}, "dipole_e_Å": 0.52, "other_bonds_since_the_reactants": "Si85–N103 formed"}]}, "structures": {"about": "Positions in Å of the reacting groups and the atoms that hold them, with the vacuum along +z. The minima and saddles are r²SCAN+rVV10's. The slab is periodic in its plane, so two bonded atoms may be printed a cell apart.", "the path's start": "N79 1.84 1.20 11.54; Si85 0.99 1.30 13.00; Si88 3.98 4.07 13.07; Si91 1.15 5.25 13.06; N94 2.30 4.04 13.40; N99 -0.16 2.51 12.89; N103 2.28 -1.11 12.93; H132 2.02 3.26 13.97; F157 1.90 1.44 14.32; F158 0.08 0.06 13.41; C160 2.16 3.24 16.93; H161 1.21 2.86 16.57; H162 2.98 2.64 16.52; H163 2.28 4.29 16.64; F164 -4.38 -8.23 18.31", "saddle 1": "N79 1.83 1.18 11.52; Si85 0.98 1.15 13.00; Si88 4.00 4.10 13.07; Si91 1.10 5.35 13.10; N94 2.26 4.04 13.49; N99 -0.07 2.48 12.87; N103 2.23 -1.07 12.92; H132 1.88 3.20 13.06; F157 1.93 1.30 14.26; F158 -0.02 0.00 13.45; C160 2.20 3.79 15.23; H161 1.23 3.37 15.36; H162 3.01 3.10 15.43; H163 2.35 4.80 15.57; F164 -4.51 -7.59 17.30", "saddle 2": "N79 1.90 1.20 11.48; Si85 1.12 0.88 12.98; Si88 3.89 4.07 13.09; Si91 1.14 5.37 13.14; N94 2.20 4.07 13.61; N99 -0.05 2.32 12.95; N103 2.13 -0.90 12.92; H132 0.56 3.14 13.05; F157 2.01 1.26 14.24; F158 -0.15 -0.07 12.92; C160 2.12 3.71 15.05; H161 1.16 3.24 15.30; H162 2.88 2.99 15.33; H163 2.24 4.59 15.70; F164 -0.02 0.13 15.46", "the path's end": "N79 1.95 1.26 11.52; Si85 1.05 0.78 13.06; Si88 3.91 4.09 13.07; Si91 1.14 5.36 13.13; N94 2.22 4.07 13.59; N99 -0.02 2.34 12.93; N103 2.07 -0.94 12.92; H132 0.71 3.07 12.88; F157 2.27 1.30 14.05; F158 -0.09 0.00 12.15; C160 2.12 3.68 15.02; H161 1.18 3.19 15.24; H162 2.91 2.97 15.29; H163 2.22 4.55 15.69; F164 0.27 0.31 14.48"}, "notes_on_the_results": {"doubts": ["Intermediate 2 lies 0.48 eV above intermediate 1. No path up to it was converged, so a higher saddle may lie there.", "At the path's start Si85–N94 parted already. No saddle was located for that, and one may lie higher.", "By the path's start, N99–H132 parted too. The equation doesn't show that, and the energies include it.", "Another proposed path, which might be lower, came to nothing in DFT. It reacted in another way first.", "One of the potential's lowest adsorbed complexes reacted as DFT relaxed it, by this step or another, so there may be a way with no barrier."]}, "run_times": ["search for the lowest product with the learned potential PET-MAD and D3(BJ), 4 runs (159 to 164 atoms): 451 to 945 s each on 16 vCPUs (AMD EPYC, Intel Xeon).", "relaxations with the learned potential PET-MAD and D3(BJ) (159 atoms): 1,210 s on 8 vCPUs (AMD EPYC).", "search for the step's paths with the learned potential PET-MAD and D3(BJ) (164 atoms): 9,576 s on 16 vCPUs (AMD EPYC).", "starts for a second search with the learned potential PET-MAD and D3(BJ) (164 atoms): 347 s on 8 vCPUs (Intel Xeon).", "searches for saddles and their ends with a learned potential, and not DFT (164 atoms): 72 s on one shared H100.", "single points on a second search's paths with the learned potential PET-MAD and D3(BJ) (164 atoms): 197 s on 4 vCPUs (AMD EPYC).", "first guesses at the step's saddles with the learned potential PET-MAD and D3(BJ) (164 atoms): 547 s on 16 vCPUs (AMD EPYC).", "relaxations with a learned potential, and not DFT (164 atoms): 57 s on one shared H100.", "checks of the proposed structures with the learned potential PET-MAD and D3(BJ) (164 atoms): 24 s on 8 vCPUs (AMD EPYC).", "single points of a molecule or a capped cluster in HSE06-D3(BJ), ωB97M-V, r²SCAN+rVV10, in a triple-zeta basis, in PySCF, 4 runs (34 to 39 atoms): 373 to 3,267 s each on 16 vCPUs (Intel Xeon).", "single points of a molecule or a capped cluster in HSE06-D3(BJ), ωB97M-V, r²SCAN+rVV10, in a triple-zeta basis, in PySCF (5 atoms): 17 s on 8 vCPUs (AMD EPYC)."]}